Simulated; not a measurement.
{"formula": "Fe3Br8", "space_group": "C2/m", "property": "Bader charges", "method": {"name": "r²SCAN+U+rVV10 (U = 2.5 eV on Fe), with Bader's analysis of the density", "program": "our DFT code", "known_error": "In our tests on over 100 crystals, our DFT code's and VASP's mean charges of an element differed by 0.01 e in the median, and by about 0.3 e at most, in perchlorates, where our DFT code's match a calculation with all the electrons."}, "notes": ["Sites are numbered by element in the order of the structure's list, and are given only where an element's atoms differ by 0.05 e or more.", "A Bader charge is not an oxidation state: in a salt it's usually smaller, and in an alloy it also counts how the atoms share the space.", "Our own script averages the atoms' charges, and gives any maximum of the density on a bond between two like atoms of a non-metal or metalloid to those atoms.", "The remaining notes are on the crystal's structure and ground state.", "In our tests on five chlorides and bromides, the gap in r²SCAN with a U was up to 1.5 eV too narrow.", "r²SCAN+U+rVV10 can choose the wrong magnetic order, or give one to a crystal that really has none."], "structure": {"cell": {"a": 13.246, "b": 7.871, "c": 6.277, "beta": 87.53}, "sites": [["Fe", "2a", 0, 0, 0], ["Fe", "4i", 0.1717, 0, 0.3767], ["Br", "4i", 0.1681, 0, 0.7558], ["Br", "4i", 0.3388, 0, 0.2649], ["Br", "8j", 0.0816, 0.2346, 0.2373]], "relaxed_in": "r²SCAN+U+rVV10 (U = 2.5 eV on Fe)", "starting_structure": "a calculated one from the Open Quantum Materials Database"}, "values": {"mean_charges_e": {"Fe": 1.35, "Br": -0.51}, "charges_of_unlike_sites_e": {"Fe1": 1.26, "Fe2": 1.4, "Br1": -0.54, "Br2": -0.46, "Br3": -0.52}, "mean_basin_volumes_Å3": {"Fe": 12.1, "Br": 36.2}}, "ground_state": {"method": "r²SCAN+U+rVV10", "program": "our DFT code", "energy_above_hull_meV_per_atom": 45, "magnetic_order": "antiferromagnetic"}, "run_times": {"this_property": ["Our DFT code, r²SCAN+U+rVV10 single point with Bader charges (22 atoms, 60 k-points, spin-polarised): 81 s on 16 vCPUs (Intel Xeon)."]}}